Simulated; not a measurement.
{"formula": "KMo3Se3", "space_group": "P6_3/m", "property": "band gap", "method": {"name": "HSE06, without phonons or spin–orbit coupling", "program": "dft", "known_error": "In our tests HSE06 closed several narrow gaps, of up to 0.3 eV, and an optical one of 0.75 eV. A zero can also be false where the real crystal has a lower symmetry."}, "notes": ["The calculation keeps the crystal's symmetry, so it could miss a gap that needs orbitals or charges to order, or atoms to pair."], "caution": "The crystal's structure or ground state is in some doubt; see the notes after the results.", "values": {"band_gap_eV": 0.0}, "structure": {"cell": {"a": 9.186, "c": 4.49}, "sites": [["K", "2c", "1/3", "2/3", 0.25], ["Mo", "6h", 0.0313, 0.1789, 0.25], ["Se", "6h", 0.3581, 0.2948, 0.25]], "relaxed_in": "r²SCAN", "starting_structure": "a calculated one from the Materials Project"}, "ground_state": {"method": "r²SCAN", "program": "dft", "energy_above_hull_meV_per_atom": 0, "band_gap_eV": 0.0, "magnetic_order": "none"}, "notes_on_the_results": {"notes": ["The valence and conduction bands overlap, by at least 0.04 eV.", "The remaining notes are on the crystal's structure and ground state.", "The ground state's bands, in r²SCAN, touch or overlap only slightly, and that functional can close a real gap."]}, "run_times": {"this_property": ["HSE06 single point with band energies (14 atoms, 54 k-points, bands at 3 k-points): 1.9 min on 16 vCPUs (AMD EPYC).", "HSE06 single point (14 atoms, 54 k-points): 53 s on 16 vCPUs (AMD EPYC).", "Together these used 45 vCPU-minutes."]}}